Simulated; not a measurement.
{"formula": "Sr2NbMoO6", "space_group": "C2/m", "property": "lattice thermal conductivity", "of": {"temperature_K": 300}, "method": {"name": "harmonic phonons by finite displacements in r²SCAN+U", "program": "Our DFT code for the forces and phonopy 4.13 for the interpolation, with our own scripts for the force constants and sums", "known_error": "In our tests of r²SCAN, 11 of 136 crystals with a measured structure had an imaginary mode, and in 7 crystals whose lowest mode was at 20i to 73i cm⁻¹, VASP's lay within 9 cm⁻¹ of it."}, "notes": ["Its magnetic state has less symmetry than its space group, as has any distortion that comes with it, which can split modes, and where it makes two kinds of one named point, the softer is listed.", "Wavevectors q are in the reciprocal axes of the conventional cell.", "The remaining notes are on the crystal's structure and ground state.", "A non-collinear magnetic order, of which none was calculated, may be lower.", "The gap in r²SCAN+U may be too narrow, but a U on Mo or W can also open a gap in a crystal that is really a metal.", "r²SCAN+U can choose the wrong magnetic order, or give one to a crystal that really has none."], "caution": "Some of these results are doubtful; see the notes after them.", "structure": {"cell": {"a": 9.859, "b": 5.691, "c": 5.743, "beta": 125.45}, "sites": [["Sr", "4i", 0.25, 0, 0.7558], ["Nb", "2a", 0, 0, 0], ["Mo", "2d", 0, 0.5, 0.5], ["O", "4i", 0.2423, 0, 0.3087], ["O", "8j", 0.0356, 0.2443, 0.7937]], "relaxed_in": "r²SCAN+U (U = 2.7 eV on Mo)", "starting_structure": "a calculated one, made by putting other elements into a structure from the Materials Project or the Crystallography Open Database and relaxing it with the learned potential PET-OMat"}, "values": {"conductivity_W_per_m_K": null}, "ground_state": {"method": "r²SCAN+U", "program": "our DFT code", "energy_above_hull_meV_per_atom": 0, "magnetic_order": "antiferromagnetic"}, "notes_on_the_results": {"notes": ["No conductivity was calculated, since the Boltzmann equation needs every phonon to be real.", "There are imaginary modes at 1 of the 8 wavevectors that were calculated. The lowest calculated mode is 55i cm⁻¹ at the zone-boundary point q = (1, 0, 0). It has 58% of its kinetic energy on O and 42% on Sr. O moves furthest. So the crystal would distort at 0 K, unless zero-point motion prevents it. Heat can make such a structure stable, which harmonic phonons can't show.", "The remaining notes are on the crystal's structure and ground state.", "The lowest calculated mixture of competing phases rests on the fitted energy of Mo, with which that metal's compounds are usually off by 0.1 eV for each of its atoms, and seldom by over 0.3. Alloys and other metal-rich compounds of Mo are left out in r²SCAN+U, and one of them might lower the mixture.", "In its magnetic order, a distortion shifts atoms by up to 0.04 Å, which is averaged out in the structure that is given."]}, "run_times": {"this_property": ["Our DFT code, r²SCAN+U single point, 151 runs (spin-polarised): from 14 s (20 atoms, 96 k-points) to 52 s (40 atoms, 48 k-points) on 16 vCPUs (AMD EPYC), summing to 84 min.", "Our DFT code, PBEsol+U single point (20 atoms, 36 k-points, spin-polarised): 19 s on 4 vCPUs (AMD EPYC).", "Our DFT code, PBEsol+U single point (20 atoms, 150 k-points, spin-polarised): 17 s on 16 vCPUs (AMD EPYC).", "Our DFT code, PBEsol+U relaxation (20 atoms, 36 k-points, spin-polarised, 5 steps): 11 s on 16 vCPUs (AMD EPYC).", "Our DFT code, PBEsol+U single point with band energies, 2 runs (20 atoms, 150 k-points, spin-polarised): 24 s (bands at 45 k-points) and 26 s (bands at 131 k-points) on 16 vCPUs (AMD EPYC).", "Our DFT code, PBEsol+U DFPT permittivity and Born charges with their ground state (20 atoms, 64 k-points, further k-points of its own for the field's response, spin-polarised): 67 s on 16 vCPUs (AMD EPYC).", "phonopy, phonon spectrum and thermal properties from given force constants (10 atoms): 6 s on 4 vCPUs (AMD EPYC).", "phonopy, phonon density of states from given force constants (10 atoms): 4 s on 4 vCPUs (AMD EPYC).", "Together these used 23 vCPU-hours."]}}